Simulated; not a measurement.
{"material": "amorphous PrScO₃ on GaN", "family": "amorphous insulators on GaN and silicon carbide", "design": {"channel": "GaN", "host": "Sc", "guest": "Pr", "share": 0.5, "nitrogen": 0}, "what": "one periodic stack of amorphous PrScO₃ and GaN(0001), with two interfaces", "formula": "Ga120Pr21Sc21H18N120O72", "method": "Quenched from the melt with the learned potential PET-MAD, and partly relaxed in r²SCAN (our DFT code) with the channel's inner planes held. The barriers use this stack's line-up, HSE06 edges for the channel, and dielectric-dependent PBE0 edges for the vibrating glass. The channel is two mirrored halves, whose backs are capped with hydrogen and face each other across a gap.", "check_against_measurements": {"summary": "Barriers for holes were compared with 18 photoemission values from three groups, mostly of simple oxides on GaN. A change of insulator within one group's values was 0.63 eV off, against 1.03 eV for predicting no change, but among the metal oxides alone it was hardly better than predicting no change. Barriers for electrons failed the same check (1.6 eV off, no better than no change), and oxynitrides, the interface's own dipole and the other properties are unchecked.", "properties": {"barrier for holes": {"bar": "missed, with an error in a change of 0.63 eV, where 0.5 was allowed and predicting no change gives 1.03", "least_change_taken_as_resolved": "0.65 eV"}}, "failed": {"barrier for electrons": "an error in a change of 1.63 eV, against a bar of 0.50 and 1.60 for predicting no change"}}, "known_limit": "Against 12 measured cases on GaN and SiC, ten of this method's conduction edges were within about 0.8 eV, as often high as low. MgO's was about 3 eV too low, and that of an oxide of Al and Ti 1.5 eV too high. So a change in the barrier for electrons between insulators was no better than predicting none. Where our DFT code holds a lanthanide's 4f shell in the core, it uses pslibrary's PAW files with an added f projector. That projector was set by agreement with VASP, so a repeat in VASP isn't wholly independent.", "caveats": ["The learned potential treated Pr as La. DFT has Pr with its 4f shell in the core, so the edges leave out any 4f levels.", "By our own rule, a cell is partly crystallised if its cations' strongest Bragg peak is over half a perfect crystal's. Glassy ones have 0.15 to 0.4 of it, and some lie between.", "The hybrid's gaps of these glasses can miss those of real films by about 2 eV either way. Silica's is 9.9 eV against a measured 8.9 (Afanas'ev and Stesmans, 2000), and MgO's barriers on GaN are 2.3 eV for holes and 0.1 for electrons, against a measured 1.2 and 2.8 (Supardan and colleagues, 2019)."], "quench_ps": 13.8, "partly_crystallised": false, "strongest_bragg_peak_of_the_cations": 0.351, "barriers_ev": {"electrons": 1.836, "holes": 0.351}, "r2scan_gap_at_one_k_point_ev": 2.181, "largest_force_left_ev_angstrom": 0.085, "structure_from_learned_potential": {"lattice_angstrom": [[9.567, 5.524, 0.0], [-9.567, 5.524, 0.0], [0.0, 0.0, 46.446]], "sites_fractional": [["Ga", 1.0, 0.4982, 0.6056], ["Ga", 0.1586, 0.8314, 0.6025], ["Ga", 0.0018, 0.9984, 0.607], ["Ga", 0.1735, 0.3317, 0.6054], ["Ga", 0.3362, 0.665, 0.6039], ["Ga", 0.3407, 0.1642, 0.6048], ["Ga", 0.4995, 0.498, 0.6057], ["Ga", 0.6682, 0.8268, 0.6041], ["Ga", 0.4924, 0.9891, 0.6005], ["Ga", 0.6689, 0.3319, 0.6036], ["Ga", 0.8326, 0.6633, 0.6045], ["Ga", 0.8299, 0.1624, 0.5944], ["N", 0.1664, 0.6639, 0.5911], ["N", 0.3287, 0.9953, 0.589], ["N", 0.1699, 0.1633, 0.592], ["N", 0.3331, 0.4972, 0.5903], ["N", 0.5032, 0.8281, 0.5891], ["N", 0.5031, 0.3334, 0.5907], ["N", 0.6661, 0.6611, 0.5902], ["N", 0.8352, 0.9972, 0.5907], ["N", 0.662, 0.1616, 0.589], ["N", 0.8352, 0.498, 0.5904], ["N", 0.992, 0.8325, 0.5896], ["N", 0.0018, 0.3301, 0.5913], ["Ga", 0.167, 0.6664, 0.5486], ["Ga", 0.3317, 0.9996, 0.5475], ["Ga", 0.1671, 0.1658, 0.5492], ["Ga", 0.3342, 0.5, 0.5484], ["Ga", 0.5004, 0.8318, 0.5475], ["Ga", 0.4999, 0.3338, 0.5485], ["Ga", 0.6664, 0.6651, 0.5484], ["Ga", 0.834, 0.9965, 0.5475], ["Ga", 0.6641, 0.1667, 0.5465], ["Ga", 0.8338, 0.5006, 0.5483], ["Ga", 0.9984, 0.8333, 0.5481], ["Ga", 0.0035, 0.3362, 0.5476], ["N", 0.0, 0.5, 0.5344], ["N", 0.1667, 0.8333, 0.5344], ["N", 0.0, 0.0, 0.5344], ["N", 0.1667, 0.3333, 0.5344], ["N", 0.3333, 0.6667, 0.5344], ["N", 0.3333, 0.1667, 0.5344], ["N", 0.5, 0.5, 0.5344], ["N", 0.6667, 0.8333, 0.5344], ["N", 0.5, 0.0, 0.5344], ["N", 0.6667, 0.3333, 0.5344], ["N", 0.8333, 0.6667, 0.5344], ["N", 0.8333, 0.1667, 0.5344], ["Ga", 0.0, 0.5, 0.4922], ["Ga", 0.1667, 0.8333, 0.4922], ["Ga", 0.0, 0.0, 0.4922], ["Ga", 0.1667, 0.3333, 0.4922], ["Ga", 0.3333, 0.6667, 0.4922], ["Ga", 0.3333, 0.1667, 0.4922], ["Ga", 0.5, 0.5, 0.4922], ["Ga", 0.6667, 0.8333, 0.4922], ["Ga", 0.5, 0.0, 0.4922], ["Ga", 0.6667, 0.3333, 0.4922], ["Ga", 0.8333, 0.6667, 0.4922], ["Ga", 0.8333, 0.1667, 0.4922], ["N", 0.1667, 0.6667, 0.4785], ["N", 0.3333, 1.0, 0.4785], ["N", 0.1667, 0.1667, 0.4785], ["N", 0.3333, 0.5, 0.4785], ["N", 0.5, 0.8333, 0.4785], ["N", 0.5, 0.3333, 0.4785], ["N", 0.6667, 0.6667, 0.4785], ["N", 0.8333, 1.0, 0.4785], ["N", 0.6667, 0.1667, 0.4785], ["N", 0.8333, 0.5, 0.4785], ["N", 0.0, 0.8333, 0.4785], ["N", 1.0, 0.3333, 0.4785], ["Ga", 0.1667, 0.6667, 0.4363], ["Ga", 0.3333, 1.0, 0.4363], ["Ga", 0.1667, 0.1667, 0.4363], ["Ga", 0.3333, 0.5, 0.4363], ["Ga", 0.5, 0.8333, 0.4363], ["Ga", 0.5, 0.3333, 0.4363], ["Ga", 0.6667, 0.6667, 0.4363], ["Ga", 0.8333, 1.0, 0.4363], ["Ga", 0.6667, 0.1667, 0.4363], ["Ga", 0.8333, 0.5, 0.4363], ["Ga", 0.0, 0.8333, 0.4363], ["Ga", 1.0, 0.3333, 0.4363], ["N", 0.0, 0.5, 0.4226], ["N", 0.1667, 0.8333, 0.4226], ["N", 0.0, 0.0, 0.4226], ["N", 0.1667, 0.3333, 0.4226], ["N", 0.3333, 0.6667, 0.4226], ["N", 0.3333, 0.1667, 0.4226], ["N", 0.5, 0.5, 0.4226], ["N", 0.6667, 0.8333, 0.4226], ["N", 0.5, 0.0, 0.4226], ["N", 0.6667, 0.3333, 0.4226], ["N", 0.8333, 0.6667, 0.4226], ["N", 0.8333, 0.1667, 0.4226], ["Ga", 0.0, 0.5, 0.3804], ["Ga", 0.1667, 0.8333, 0.3804], ["Ga", 0.0, 0.0, 0.3804], ["Ga", 0.1667, 0.3333, 0.3804], ["Ga", 0.3333, 0.6667, 0.3804], ["Ga", 0.3333, 0.1667, 0.3804], ["Ga", 0.5, 0.5, 0.3804], ["Ga", 0.6667, 0.8333, 0.3804], ["Ga", 0.5, 0.0, 0.3804], ["Ga", 0.6667, 0.3333, 0.3804], ["Ga", 0.8333, 0.6667, 0.3804], ["Ga", 0.8333, 0.1667, 0.3804], ["N", 0.1667, 0.6667, 0.3666], ["N", 0.3333, 1.0, 0.3666], ["N", 0.1667, 0.1667, 0.3666], ["N", 0.3333, 0.5, 0.3666], ["N", 0.5, 0.8333, 0.3666], ["N", 0.5, 0.3333, 0.3666], ["N", 0.6667, 0.6667, 0.3666], ["N", 0.8333, 1.0, 0.3666], ["N", 0.6667, 0.1667, 0.3666], ["N", 0.8333, 0.5, 0.3666], ["N", 0.0, 0.8333, 0.3666], ["N", 1.0, 0.3333, 0.3666], ["H", 0.3333, 1.0, 0.3447], ["H", 0.1667, 0.1667, 0.3447], ["H", 0.3333, 0.5, 0.3447], ["H", 0.5, 0.8333, 0.3447], ["H", 0.6667, 0.6667, 0.3447], ["H", 0.6667, 0.1667, 0.3447], ["H", 0.8333, 0.5, 0.3447], ["H", 0.0, 0.8333, 0.3447], ["H", 1.0, 0.3333, 0.3447], ["Ga", 0.0046, 0.5019, 0.9983], ["Ga", 0.1749, 0.8366, 0.9977], ["Ga", 0.9992, 0.0019, 0.0083], ["Ga", 0.1612, 0.3355, 0.0004], ["Ga", 0.3353, 0.6672, 0.0087], ["Ga", 0.3299, 0.1658, 0.0005], ["Ga", 0.495, 0.497, 0.0017], ["Ga", 0.6715, 0.8323, 0.9975], ["Ga", 0.5039, 0.0025, 0.9997], ["Ga", 0.6634, 0.3325, 0.9993], ["Ga", 0.8328, 0.6642, 0.9969], ["Ga", 0.8328, 0.1697, 0.9975], ["N", 0.1687, 0.6706, 0.014], ["N", 0.3349, 0.0011, 0.0136], ["N", 0.1654, 0.1698, 0.0149], ["N", 0.3284, 0.4976, 0.0158], ["N", 0.5055, 0.8338, 0.0134], ["N", 0.4961, 0.3312, 0.0144], ["N", 0.668, 0.665, 0.0128], ["N", 0.8311, 0.0011, 0.0137], ["N", 0.6686, 0.1681, 0.0137], ["N", 0.8357, 0.5019, 0.0123], ["N", 0.0022, 0.8334, 0.0117], ["N", 0.9961, 0.3338, 0.014], ["Ga", 0.1645, 0.6667, 0.0566], ["Ga", 0.3339, 0.0001, 0.0556], ["Ga", 0.1687, 0.169, 0.0572], ["Ga", 0.3327, 0.4978, 0.0576], ["Ga", 0.503, 0.8357, 0.0565], ["Ga", 0.5004, 0.3328, 0.0561], ["Ga", 0.6676, 0.6669, 0.0552], ["Ga", 0.8309, 0.0008, 0.0564], ["Ga", 0.6676, 0.1676, 0.0554], ["Ga", 0.8333, 0.5, 0.0548], ["Ga", 0.0, 0.8307, 0.0559], ["Ga", 0.9986, 0.3331, 0.0556], ["N", 0.0, 0.5, 0.0697], ["N", 0.1667, 0.8333, 0.0697], ["N", 0.0, 0.0, 0.0697], ["N", 0.1667, 0.3333, 0.0697], ["N", 0.3333, 0.6667, 0.0697], ["N", 0.3333, 0.1667, 0.0697], ["N", 0.5, 0.5, 0.0697], ["N", 0.6667, 0.8333, 0.0697], ["N", 0.5, 0.0, 0.0697], ["N", 0.6667, 0.3333, 0.0697], ["N", 0.8333, 0.6667, 0.0697], ["N", 0.8333, 0.1667, 0.0697], ["Ga", 0.0, 0.5, 0.1118], ["Ga", 0.1667, 0.8333, 0.1118], ["Ga", 0.0, 0.0, 0.1118], ["Ga", 0.1667, 0.3333, 0.1118], ["Ga", 0.3333, 0.6667, 0.1118], ["Ga", 0.3333, 0.1667, 0.1118], ["Ga", 0.5, 0.5, 0.1118], ["Ga", 0.6667, 0.8333, 0.1118], ["Ga", 0.5, 0.0, 0.1118], ["Ga", 0.6667, 0.3333, 0.1118], ["Ga", 0.8333, 0.6667, 0.1118], ["Ga", 0.8333, 0.1667, 0.1118], ["N", 0.1667, 0.6667, 0.1256], ["N", 0.3333, 1.0, 0.1256], ["N", 0.1667, 0.1667, 0.1256], ["N", 0.3333, 0.5, 0.1256], ["N", 0.5, 0.8333, 0.1256], ["N", 0.5, 0.3333, 0.1256], ["N", 0.6667, 0.6667, 0.1256], ["N", 0.8333, 1.0, 0.1256], ["N", 0.6667, 0.1667, 0.1256], ["N", 0.8333, 0.5, 0.1256], ["N", 0.0, 0.8333, 0.1256], ["N", 1.0, 0.3333, 0.1256], ["Ga", 0.1667, 0.6667, 0.1678], ["Ga", 0.3333, 1.0, 0.1678], ["Ga", 0.1667, 0.1667, 0.1678], ["Ga", 0.3333, 0.5, 0.1678], ["Ga", 0.5, 0.8333, 0.1678], ["Ga", 0.5, 0.3333, 0.1678], ["Ga", 0.6667, 0.6667, 0.1678], ["Ga", 0.8333, 1.0, 0.1678], ["Ga", 0.6667, 0.1667, 0.1678], ["Ga", 0.8333, 0.5, 0.1678], ["Ga", 0.0, 0.8333, 0.1678], ["Ga", 1.0, 0.3333, 0.1678], ["N", 0.0, 0.5, 0.1815], ["N", 0.1667, 0.8333, 0.1815], ["N", 0.0, 0.0, 0.1815], ["N", 0.1667, 0.3333, 0.1815], ["N", 0.3333, 0.6667, 0.1815], ["N", 0.3333, 0.1667, 0.1815], ["N", 0.5, 0.5, 0.1815], ["N", 0.6667, 0.8333, 0.1815], ["N", 0.5, 0.0, 0.1815], ["N", 0.6667, 0.3333, 0.1815], ["N", 0.8333, 0.6667, 0.1815], ["N", 0.8333, 0.1667, 0.1815], ["Ga", 0.0, 0.5, 0.2237], ["Ga", 0.1667, 0.8333, 0.2237], ["Ga", 0.0, 0.0, 0.2237], ["Ga", 0.1667, 0.3333, 0.2237], ["Ga", 0.3333, 0.6667, 0.2237], ["Ga", 0.3333, 0.1667, 0.2237], ["Ga", 0.5, 0.5, 0.2237], ["Ga", 0.6667, 0.8333, 0.2237], ["Ga", 0.5, 0.0, 0.2237], ["Ga", 0.6667, 0.3333, 0.2237], ["Ga", 0.8333, 0.6667, 0.2237], ["Ga", 0.8333, 0.1667, 0.2237], ["N", 0.1667, 0.6667, 0.2375], ["N", 0.3333, 1.0, 0.2375], ["N", 0.1667, 0.1667, 0.2375], ["N", 0.3333, 0.5, 0.2375], ["N", 0.5, 0.8333, 0.2375], ["N", 0.5, 0.3333, 0.2375], ["N", 0.6667, 0.6667, 0.2375], ["N", 0.8333, 1.0, 0.2375], ["N", 0.6667, 0.1667, 0.2375], ["N", 0.8333, 0.5, 0.2375], ["N", 0.0, 0.8333, 0.2375], ["N", 1.0, 0.3333, 0.2375], ["H", 0.3333, 1.0, 0.2594], ["H", 0.1667, 0.1667, 0.2594], ["H", 0.3333, 0.5, 0.2594], ["H", 0.5, 0.8333, 0.2594], ["H", 0.6667, 0.6667, 0.2594], ["H", 0.6667, 0.1667, 0.2594], ["H", 0.8333, 0.5, 0.2594], ["H", 0.0, 0.8333, 0.2594], ["H", 1.0, 0.3333, 0.2594], ["O", 0.6864, 0.074, 0.6773], ["O", 0.2999, 0.185, 0.7374], ["O", 0.1128, 0.8218, 0.6403], ["O", 0.1796, 0.3333, 0.6455], ["O", 0.6097, 0.923, 0.8702], ["O", 0.5047, 0.9847, 0.8202], ["Sc", 0.8251, 0.4806, 0.6678], ["Pr", 0.2562, 0.7022, 0.923], ["O", 0.0546, 0.2026, 0.703], ["Sc", 0.5344, 0.1425, 0.6619], ["O", 0.1512, 0.9315, 0.694], ["O", 0.1852, 0.8378, 0.9581], ["Pr", 0.6144, 0.6228, 0.931], ["O", 0.1088, 0.8225, 0.7674], ["O", 0.0348, 0.5191, 0.9597], ["O", 0.5543, 0.345, 0.8104], ["O", 0.2518, 0.8467, 0.8529], ["Pr", 0.8455, 0.4575, 0.9313], ["O", 0.512, 0.6902, 0.69], ["Sc", 0.8768, 0.6792, 0.8695], ["Sc", 0.1789, 0.9927, 0.856], ["O", 0.0712, 0.1079, 0.8434], ["O", 0.4309, 0.0833, 0.7761], ["Pr", 0.0314, 0.8633, 0.9321], ["Sc", 0.4963, 0.3442, 0.718], ["Pr", 0.325, 0.218, 0.7902], ["O", 0.9984, 0.8901, 0.8815], ["Sc", 0.5997, 0.1864, 0.8055], ["O", 0.679, 0.822, 0.6435], ["O", 0.4066, 0.8688, 0.6969], ["Pr", 0.198, 0.7249, 0.6707], ["O", 0.4744, 0.7082, 0.9158], ["O", 0.7758, 0.8756, 0.8122], ["O", 0.5258, 0.6918, 0.7601], ["O", 0.3494, 0.3833, 0.7011], ["O", 0.4176, 0.6971, 0.812], ["O", 0.4733, 0.9679, 0.6395], ["O", 0.3349, 0.7666, 0.755], ["O", 0.9388, 0.6858, 0.828], ["Sc", 0.6558, 0.6483, 0.6704], ["Sc", 0.3102, 0.5906, 0.7769], ["Pr", 0.6011, 0.5699, 0.7886], ["O", 0.9869, 0.4792, 0.645], ["O", 0.1531, 0.3326, 0.9614], ["O", 0.6884, 0.3102, 0.6428], ["Sc", 0.0205, 0.4855, 0.7219], ["O", 0.4053, 0.9261, 0.9062], ["Pr", 0.5527, 0.359, 0.8646], ["O", 0.4009, 0.4386, 0.8491], ["O", 0.452, 0.4932, 0.9639], ["O", 0.3685, 0.1247, 0.8715], ["O", 0.3792, 0.1653, 0.6437], ["O", 0.7513, 0.1765, 0.7845], ["Pr", 0.213, 0.1546, 0.676], ["Sc", 0.6849, 0.1418, 0.7166], ["O", 0.8127, 0.4726, 0.8749], ["Sc", 0.4731, 0.0013, 0.8643], ["Pr", 0.6175, 0.9113, 0.7876], ["O", 0.0709, 0.1655, 0.772], ["Pr", 0.9812, 0.9325, 0.7872], ["O", 0.1239, 0.4328, 0.7515], ["Sc", 0.9729, 0.8303, 0.6703], ["O", 0.9867, 0.3904, 0.9037], ["O", 0.8209, 0.6469, 0.6451], ["O", 0.1536, 0.2255, 0.9111], ["O", 0.2949, 0.1566, 0.9613], ["Pr", 0.069, 0.5769, 0.8542], ["O", 0.6464, 0.3331, 0.9606], ["Sc", 0.8134, 0.2643, 0.876], ["O", 0.6971, 0.8353, 0.9586], ["Sc", 0.5439, 0.8632, 0.6639], ["O", 0.4919, 0.5078, 0.645], ["O", 0.6447, 0.2057, 0.849], ["O", 0.7025, 0.6836, 0.8775], ["Sc", 0.3328, 0.5096, 0.6705], ["O", 0.9005, 0.5047, 0.7523], ["O", 0.3534, 0.6771, 0.6436], ["Pr", 0.9491, 0.2439, 0.6666], ["O", 0.8555, 0.3273, 0.7016], ["O", 0.4773, 0.3785, 0.9127], ["O", 0.1101, 0.5761, 0.8018], ["O", 0.6683, 0.4809, 0.6924], ["O", 0.0243, 0.6874, 0.9049], ["Sc", 0.4838, 0.7794, 0.7263], ["O", 0.9761, 0.3338, 0.8431], ["Pr", 0.6449, 0.9712, 0.9253], ["Sc", 0.3082, 0.3214, 0.9405], ["O", 0.8273, 0.7001, 0.7684], ["O", 0.5212, 0.1727, 0.7057], ["O", 0.0013, 0.0083, 0.6473], ["O", 0.6371, 0.9694, 0.7376], ["O", 0.2469, 0.5761, 0.8773], ["Pr", 0.3046, 0.9637, 0.733], ["O", 0.8396, 0.1635, 0.9582], ["O", 0.1913, 0.9993, 0.8131], ["O", 0.6119, 0.4611, 0.7484], ["O", 0.8174, 0.7598, 0.6994], ["O", 0.6715, 0.2118, 0.9076], ["Pr", 0.4644, 0.1428, 0.9309], ["O", 0.1781, 0.5232, 0.6931], ["O", 0.8647, 0.1164, 0.8965], ["O", 0.8448, 0.6728, 0.9564], ["O", 0.5089, 0.9959, 0.9611], ["Pr", 0.2826, 0.8499, 0.8032], ["Sc", 0.1872, 0.297, 0.7365], ["Pr", 0.8428, 0.9615, 0.8607], ["O", 0.34, 0.424, 0.7759], ["Pr", 0.982, 0.3085, 0.7918], ["O", 0.9695, 0.6197, 0.6973], ["Sc", 0.9689, 0.638, 0.7842], ["Pr", 0.1727, 0.3204, 0.8668], ["Sc", 0.9978, 0.2535, 0.9299], ["Sc", 0.8032, 0.6061, 0.7277], ["Pr", 0.4742, 0.6769, 0.8615]]}, "structure_after_r2scan": {"lattice_angstrom": [[9.567, 5.524, 0.0], [-9.567, 5.524, 0.0], [0.0, 0.0, 46.446]], "sites_fractional": [["Ga", 0.9991, 0.5004, 0.6059], ["Ga", 0.1585, 0.8314, 0.603], ["Ga", 0.0027, 0.9997, 0.6075], ["Ga", 0.1723, 0.3326, 0.6058], ["Ga", 0.3351, 0.6669, 0.6044], ["Ga", 0.3389, 0.1654, 0.6054], ["Ga", 0.4989, 0.4999, 0.6062], ["Ga", 0.6672, 0.8284, 0.6044], ["Ga", 0.4923, 0.9911, 0.6008], ["Ga", 0.6684, 0.3345, 0.6041], ["Ga", 0.8325, 0.6656, 0.6051], ["Ga", 0.8297, 0.1636, 0.5953], ["N", 0.1659, 0.6647, 0.5908], ["N", 0.3281, 0.9967, 0.5893], ["N", 0.1694, 0.165, 0.5919], ["N", 0.3325, 0.4989, 0.5906], ["N", 0.5024, 0.8297, 0.5892], ["N", 0.502, 0.3348, 0.5909], ["N", 0.6658, 0.663, 0.5904], ["N", 0.8354, 0.9985, 0.5909], ["N", 0.6623, 0.164, 0.5893], ["N", 0.8345, 0.5001, 0.5905], ["N", 0.9925, 0.8338, 0.5897], ["N", 0.0013, 0.3318, 0.5914], ["Ga", 0.167, 0.6667, 0.5488], ["Ga", 0.3315, 0.9999, 0.5479], ["Ga", 0.1671, 0.166, 0.5494], ["Ga", 0.334, 0.5002, 0.5488], ["Ga", 0.5002, 0.8318, 0.5479], ["Ga", 0.4998, 0.3341, 0.5489], ["Ga", 0.6664, 0.6652, 0.5488], ["Ga", 0.8341, 0.9968, 0.5479], ["Ga", 0.6642, 0.1669, 0.5469], ["Ga", 0.8338, 0.501, 0.5487], ["Ga", 0.9983, 0.8333, 0.5484], ["Ga", 0.0033, 0.3362, 0.548], ["N", 0.0, 0.5, 0.5344], ["N", 0.1667, 0.8333, 0.5344], ["N", 0.0, 0.0, 0.5344], ["N", 0.1667, 0.3333, 0.5344], ["N", 0.3333, 0.6667, 0.5344], ["N", 0.3333, 0.1667, 0.5344], ["N", 0.5, 0.5, 0.5344], ["N", 0.6667, 0.8333, 0.5344], ["N", 0.5, 0.0, 0.5344], ["N", 0.6667, 0.3333, 0.5344], ["N", 0.8333, 0.6667, 0.5344], ["N", 0.8333, 0.1667, 0.5344], ["Ga", 0.0, 0.5, 0.4922], ["Ga", 0.1667, 0.8333, 0.4922], ["Ga", 0.0, 0.0, 0.4922], ["Ga", 0.1667, 0.3333, 0.4922], ["Ga", 0.3333, 0.6667, 0.4922], ["Ga", 0.3333, 0.1667, 0.4922], ["Ga", 0.5, 0.5, 0.4922], ["Ga", 0.6667, 0.8333, 0.4922], ["Ga", 0.5, 0.0, 0.4922], ["Ga", 0.6667, 0.3333, 0.4922], ["Ga", 0.8333, 0.6667, 0.4922], ["Ga", 0.8333, 0.1667, 0.4922], ["N", 0.1667, 0.6667, 0.4785], ["N", 0.3333, 1.0, 0.4785], ["N", 0.1667, 0.1667, 0.4785], ["N", 0.3333, 0.5, 0.4785], ["N", 0.5, 0.8333, 0.4785], ["N", 0.5, 0.3333, 0.4785], ["N", 0.6667, 0.6667, 0.4785], ["N", 0.8333, 1.0, 0.4785], ["N", 0.6667, 0.1667, 0.4785], ["N", 0.8333, 0.5, 0.4785], ["N", 0.0, 0.8333, 0.4785], ["N", 1.0, 0.3333, 0.4785], ["Ga", 0.1667, 0.6667, 0.4363], ["Ga", 0.3333, 1.0, 0.4363], ["Ga", 0.1667, 0.1667, 0.4363], ["Ga", 0.3333, 0.5, 0.4363], ["Ga", 0.5, 0.8333, 0.4363], ["Ga", 0.5, 0.3333, 0.4363], ["Ga", 0.6667, 0.6667, 0.4363], ["Ga", 0.8333, 1.0, 0.4363], ["Ga", 0.6667, 0.1667, 0.4363], ["Ga", 0.8333, 0.5, 0.4363], ["Ga", 0.0, 0.8333, 0.4363], ["Ga", 1.0, 0.3333, 0.4363], ["N", 0.0, 0.5, 0.4226], ["N", 0.1667, 0.8333, 0.4226], ["N", 0.0, 0.0, 0.4226], ["N", 0.1667, 0.3333, 0.4226], ["N", 0.3333, 0.6667, 0.4226], ["N", 0.3333, 0.1667, 0.4226], ["N", 0.5, 0.5, 0.4226], ["N", 0.6667, 0.8333, 0.4226], ["N", 0.5, 0.0, 0.4226], ["N", 0.6667, 0.3333, 0.4226], ["N", 0.8333, 0.6667, 0.4226], ["N", 0.8333, 0.1667, 0.4226], ["Ga", 0.0, 0.5, 0.3804], ["Ga", 0.1667, 0.8333, 0.3804], ["Ga", 0.0, 0.0, 0.3804], ["Ga", 0.1667, 0.3333, 0.3804], ["Ga", 0.3333, 0.6667, 0.3804], ["Ga", 0.3333, 0.1667, 0.3804], ["Ga", 0.5, 0.5, 0.3804], ["Ga", 0.6667, 0.8333, 0.3804], ["Ga", 0.5, 0.0, 0.3804], ["Ga", 0.6667, 0.3333, 0.3804], ["Ga", 0.8333, 0.6667, 0.3804], ["Ga", 0.8333, 0.1667, 0.3804], ["N", 0.1667, 0.6667, 0.3666], ["N", 0.3333, 1.0, 0.3666], ["N", 0.1667, 0.1667, 0.3666], ["N", 0.3333, 0.5, 0.3666], ["N", 0.5, 0.8333, 0.3666], ["N", 0.5, 0.3333, 0.3666], ["N", 0.6667, 0.6667, 0.3666], ["N", 0.8333, 1.0, 0.3666], ["N", 0.6667, 0.1667, 0.3666], ["N", 0.8333, 0.5, 0.3666], ["N", 0.0, 0.8333, 0.3666], ["N", 1.0, 0.3333, 0.3666], ["H", 0.3333, 1.0, 0.3447], ["H", 0.1667, 0.1667, 0.3447], ["H", 0.3333, 0.5, 0.3447], ["H", 0.5, 0.8333, 0.3447], ["H", 0.6667, 0.6667, 0.3447], ["H", 0.6667, 0.1667, 0.3447], ["H", 0.8333, 0.5, 0.3447], ["H", 0.0, 0.8333, 0.3447], ["H", 1.0, 0.3333, 0.3447], ["Ga", 0.0019, 0.4966, 0.9972], ["Ga", 0.1766, 0.8357, 0.9976], ["Ga", 0.9994, 0.0028, 0.0079], ["Ga", 0.162, 0.3349, 0.0016], ["Ga", 0.3361, 0.6661, 0.0073], ["Ga", 0.3299, 0.1661, 0.9993], ["Ga", 0.4965, 0.4997, 0.0011], ["Ga", 0.6727, 0.8348, 0.9973], ["Ga", 0.5051, 0.0057, 0.9989], ["Ga", 0.6658, 0.3349, 0.9988], ["Ga", 0.8329, 0.665, 0.9965], ["Ga", 0.8349, 0.1705, 0.9973], ["N", 0.1675, 0.6669, 0.0132], ["N", 0.3354, 0.0022, 0.0134], ["N", 0.1669, 0.1687, 0.0151], ["N", 0.3303, 0.4984, 0.0162], ["N", 0.505, 0.8351, 0.0129], ["N", 0.4963, 0.3324, 0.0138], ["N", 0.6694, 0.6671, 0.0128], ["N", 0.832, 0.002, 0.0141], ["N", 0.6705, 0.1704, 0.0136], ["N", 0.8377, 0.5039, 0.0123], ["N", 0.0034, 0.8341, 0.0115], ["N", 0.9966, 0.3333, 0.0146], ["Ga", 0.1643, 0.6658, 0.0559], ["Ga", 0.334, 0.0007, 0.0552], ["Ga", 0.169, 0.1687, 0.0569], ["Ga", 0.3331, 0.4986, 0.0575], ["Ga", 0.5028, 0.8358, 0.0559], ["Ga", 0.5, 0.3329, 0.0554], ["Ga", 0.6678, 0.667, 0.0549], ["Ga", 0.831, 0.001, 0.0562], ["Ga", 0.6679, 0.1681, 0.0551], ["Ga", 0.8338, 0.5002, 0.0545], ["Ga", 0.0, 0.8308, 0.0555], ["Ga", 0.9984, 0.3332, 0.0556], ["N", 0.0, 0.5, 0.0697], ["N", 0.1667, 0.8333, 0.0697], ["N", 0.0, 0.0, 0.0697], ["N", 0.1667, 0.3333, 0.0697], ["N", 0.3333, 0.6667, 0.0697], ["N", 0.3333, 0.1667, 0.0697], ["N", 0.5, 0.5, 0.0697], ["N", 0.6667, 0.8333, 0.0697], ["N", 0.5, 0.0, 0.0697], ["N", 0.6667, 0.3333, 0.0697], ["N", 0.8333, 0.6667, 0.0697], ["N", 0.8333, 0.1667, 0.0697], ["Ga", 0.0, 0.5, 0.1118], ["Ga", 0.1667, 0.8333, 0.1118], ["Ga", 0.0, 0.0, 0.1118], ["Ga", 0.1667, 0.3333, 0.1118], ["Ga", 0.3333, 0.6667, 0.1118], ["Ga", 0.3333, 0.1667, 0.1118], ["Ga", 0.5, 0.5, 0.1118], ["Ga", 0.6667, 0.8333, 0.1118], ["Ga", 0.5, 0.0, 0.1118], ["Ga", 0.6667, 0.3333, 0.1118], ["Ga", 0.8333, 0.6667, 0.1118], ["Ga", 0.8333, 0.1667, 0.1118], ["N", 0.1667, 0.6667, 0.1256], ["N", 0.3333, 1.0, 0.1256], ["N", 0.1667, 0.1667, 0.1256], ["N", 0.3333, 0.5, 0.1256], ["N", 0.5, 0.8333, 0.1256], ["N", 0.5, 0.3333, 0.1256], ["N", 0.6667, 0.6667, 0.1256], ["N", 0.8333, 1.0, 0.1256], ["N", 0.6667, 0.1667, 0.1256], ["N", 0.8333, 0.5, 0.1256], ["N", 0.0, 0.8333, 0.1256], ["N", 1.0, 0.3333, 0.1256], ["Ga", 0.1667, 0.6667, 0.1678], ["Ga", 0.3333, 1.0, 0.1678], ["Ga", 0.1667, 0.1667, 0.1678], ["Ga", 0.3333, 0.5, 0.1678], ["Ga", 0.5, 0.8333, 0.1678], ["Ga", 0.5, 0.3333, 0.1678], ["Ga", 0.6667, 0.6667, 0.1678], ["Ga", 0.8333, 1.0, 0.1678], ["Ga", 0.6667, 0.1667, 0.1678], ["Ga", 0.8333, 0.5, 0.1678], ["Ga", 0.0, 0.8333, 0.1678], ["Ga", 1.0, 0.3333, 0.1678], ["N", 0.0, 0.5, 0.1815], ["N", 0.1667, 0.8333, 0.1815], ["N", 0.0, 0.0, 0.1815], ["N", 0.1667, 0.3333, 0.1815], ["N", 0.3333, 0.6667, 0.1815], ["N", 0.3333, 0.1667, 0.1815], ["N", 0.5, 0.5, 0.1815], ["N", 0.6667, 0.8333, 0.1815], ["N", 0.5, 0.0, 0.1815], ["N", 0.6667, 0.3333, 0.1815], ["N", 0.8333, 0.6667, 0.1815], ["N", 0.8333, 0.1667, 0.1815], ["Ga", 0.0, 0.5, 0.2237], ["Ga", 0.1667, 0.8333, 0.2237], ["Ga", 0.0, 0.0, 0.2237], ["Ga", 0.1667, 0.3333, 0.2237], ["Ga", 0.3333, 0.6667, 0.2237], ["Ga", 0.3333, 0.1667, 0.2237], ["Ga", 0.5, 0.5, 0.2237], ["Ga", 0.6667, 0.8333, 0.2237], ["Ga", 0.5, 0.0, 0.2237], ["Ga", 0.6667, 0.3333, 0.2237], ["Ga", 0.8333, 0.6667, 0.2237], ["Ga", 0.8333, 0.1667, 0.2237], ["N", 0.1667, 0.6667, 0.2375], ["N", 0.3333, 1.0, 0.2375], ["N", 0.1667, 0.1667, 0.2375], ["N", 0.3333, 0.5, 0.2375], ["N", 0.5, 0.8333, 0.2375], ["N", 0.5, 0.3333, 0.2375], ["N", 0.6667, 0.6667, 0.2375], ["N", 0.8333, 1.0, 0.2375], ["N", 0.6667, 0.1667, 0.2375], ["N", 0.8333, 0.5, 0.2375], ["N", 0.0, 0.8333, 0.2375], ["N", 1.0, 0.3333, 0.2375], ["H", 0.3333, 1.0, 0.2594], ["H", 0.1667, 0.1667, 0.2594], ["H", 0.3333, 0.5, 0.2594], ["H", 0.5, 0.8333, 0.2594], ["H", 0.6667, 0.6667, 0.2594], ["H", 0.6667, 0.1667, 0.2594], ["H", 0.8333, 0.5, 0.2594], ["H", 0.0, 0.8333, 0.2594], ["H", 1.0, 0.3333, 0.2594], ["O", 0.6897, 0.0861, 0.6772], ["O", 0.3005, 0.1962, 0.737], ["O", 0.1082, 0.8116, 0.6403], ["O", 0.1771, 0.3343, 0.6457], ["O", 0.6332, 0.9625, 0.8714], ["O", 0.515, 0.0062, 0.8207], ["Sc", 0.8221, 0.4871, 0.6688], ["Pr", 0.2737, 0.7335, 0.9191], ["O", 0.0514, 0.2062, 0.7048], ["Sc", 0.5287, 0.1475, 0.6623], ["O", 0.1563, 0.936, 0.694], ["O", 0.1878, 0.8306, 0.9583], ["Pr", 0.6198, 0.6412, 0.93], ["O", 0.1166, 0.8459, 0.7692], ["O", 0.0169, 0.487, 0.9583], ["O", 0.557, 0.3607, 0.8106], ["O", 0.2631, 0.8684, 0.8551], ["Pr", 0.8443, 0.4754, 0.9284], ["O", 0.5087, 0.6971, 0.6906], ["Sc", 0.8914, 0.7125, 0.8706], ["Sc", 0.1953, 0.016, 0.8577], ["O", 0.0827, 0.1287, 0.8434], ["O", 0.4451, 0.0993, 0.7752], ["Pr", 0.0367, 0.8722, 0.9339], ["Sc", 0.4971, 0.3562, 0.718], ["Pr", 0.3338, 0.23, 0.788], ["O", 0.0196, 0.9219, 0.8848], ["Sc", 0.6097, 0.2057, 0.8053], ["O", 0.675, 0.8261, 0.6436], ["O", 0.4099, 0.8812, 0.6971], ["Pr", 0.2001, 0.7304, 0.6725], ["O", 0.4857, 0.7325, 0.915], ["O", 0.7775, 0.8926, 0.8155], ["O", 0.525, 0.7069, 0.7614], ["O", 0.3461, 0.3897, 0.701], ["O", 0.4234, 0.7244, 0.8127], ["O", 0.4757, 0.9749, 0.6396], ["O", 0.332, 0.7791, 0.7546], ["O", 0.9601, 0.7265, 0.8294], ["Sc", 0.6548, 0.6569, 0.6709], ["Sc", 0.3113, 0.608, 0.7782], ["Pr", 0.5967, 0.5832, 0.7906], ["O", 0.9813, 0.4805, 0.645], ["O", 0.1585, 0.3318, 0.9633], ["O", 0.6826, 0.3161, 0.6433], ["Sc", 0.0179, 0.4978, 0.7228], ["O", 0.4258, 0.9547, 0.9061], ["Pr", 0.5658, 0.38, 0.8644], ["O", 0.4297, 0.4791, 0.8497], ["O", 0.455, 0.5119, 0.9639], ["O", 0.3841, 0.1489, 0.8741], ["O", 0.3717, 0.1674, 0.6443], ["O", 0.764, 0.1929, 0.7858], ["Pr", 0.2064, 0.157, 0.6776], ["Sc", 0.6828, 0.151, 0.7165], ["O", 0.8148, 0.5061, 0.8747], ["Sc", 0.4901, 0.0288, 0.8642], ["Pr", 0.6253, 0.9292, 0.7885], ["O", 0.0782, 0.1767, 0.7735], ["Pr", 0.9899, 0.9492, 0.7924], ["O", 0.1238, 0.4453, 0.7519], ["Sc", 0.9754, 0.8294, 0.6714], ["O", 0.9892, 0.4163, 0.9009], ["O", 0.817, 0.6505, 0.6453], ["O", 0.1744, 0.2856, 0.9105], ["O", 0.2969, 0.1621, 0.9599], ["Pr", 0.0676, 0.5897, 0.8549], ["O", 0.6536, 0.3467, 0.9606], ["Sc", 0.8236, 0.2701, 0.8761], ["O", 0.7033, 0.8468, 0.9588], ["Sc", 0.5467, 0.874, 0.6649], ["O", 0.4905, 0.5138, 0.6452], ["O", 0.6564, 0.2304, 0.849], ["O", 0.7231, 0.7277, 0.8802], ["Sc", 0.3299, 0.5132, 0.6705], ["O", 0.9048, 0.5318, 0.752], ["O", 0.3488, 0.682, 0.6439], ["Pr", 0.9548, 0.265, 0.6688], ["O", 0.8512, 0.3412, 0.7029], ["O", 0.4948, 0.3974, 0.9138], ["O", 0.1147, 0.5964, 0.8028], ["O", 0.668, 0.4912, 0.6932], ["O", 0.032, 0.7055, 0.9045], ["Sc", 0.4858, 0.7909, 0.7273], ["O", 0.9881, 0.3502, 0.8434], ["Pr", 0.6582, 0.992, 0.9259], ["Sc", 0.3178, 0.339, 0.9405], ["O", 0.8292, 0.717, 0.7709], ["O", 0.5199, 0.1824, 0.7058], ["O", 0.0065, 0.0076, 0.6474], ["O", 0.6365, 0.9818, 0.7382], ["O", 0.259, 0.6013, 0.8757], ["Pr", 0.3095, 0.9744, 0.7337], ["O", 0.8476, 0.1651, 0.9586], ["O", 0.2122, 0.0266, 0.8149], ["O", 0.6072, 0.4759, 0.7491], ["O", 0.8162, 0.7686, 0.6993], ["O", 0.6884, 0.2391, 0.9079], ["Pr", 0.4773, 0.1659, 0.9299], ["O", 0.1635, 0.5146, 0.692], ["O", 0.8801, 0.1411, 0.899], ["O", 0.8441, 0.679, 0.956], ["O", 0.5128, 0.011, 0.9606], ["Pr", 0.2904, 0.8675, 0.8047], ["Sc", 0.1836, 0.3053, 0.7368], ["Pr", 0.8607, 0.986, 0.8632], ["O", 0.3402, 0.442, 0.7799], ["Pr", 0.9946, 0.3204, 0.7933], ["O", 0.9727, 0.6332, 0.6963], ["Sc", 0.9761, 0.6606, 0.7848], ["Pr", 0.193, 0.3532, 0.865], ["Sc", 0.0099, 0.2932, 0.9317], ["Sc", 0.7987, 0.6204, 0.7299], ["Pr", 0.4909, 0.7101, 0.8611]]}, "definitions": "The barrier for holes is the channel's valence edge less the insulator's, and that for electrons is the insulator's conduction edge less the channel's. By our own rule, the glass's valence edge passes over one filled level for every 20 anions, which in oxides usually puts it 0.2 to 0.7 eV under the highest, and with nitrogen can put it further. Its conduction edge passes over up to as many empty levels that are spread over fewer than ten atoms.", "run_times": ["r²SCAN and HSE06 on the channel's crystal in our DFT code (4 atoms): 11 s on 16 vCPUs (Intel Xeon).", "melt, quench and vibrations of the glass with PET-MAD, 6 runs (100 atoms): 1,137 to 1,873 s each on 4 vCPUs (AMD EPYC).", "r²SCAN relaxation of the glass in our DFT code, 6 runs (100 atoms): 217 to 840 s each on 16 vCPUs (Intel Xeon).", "levels of the glass in our DFT code, once with HSE06 and twice with dielectric-dependent PBE0, 6 runs (100 atoms): 319 to 1,586 s each on 16 vCPUs (Intel Xeon).", "melt and quench of the insulator on the channel with PET-MAD, 10 runs (282 atoms): 1,145 to 1,337 s each on 16 vCPUs (AMD EPYC).", "r²SCAN relaxation of the stack in our DFT code, 10 runs (372 atoms): 489 to 1,233 s each on 16 vCPUs (Intel Xeon)."]}